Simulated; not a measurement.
{"material": "amorphous Al₄₂Y₃₃Hf₂₅ oxide", "nominal_atomic_percent": {"Al": 16.0, "Hf": 9.52, "O": 61.9, "Y": 12.57}, "how_its_cells_were_made": "The learned potential PET-MAD-S 1.6 cooled 6 melts of about 99 atoms (starting temperature 4100 to 4500 K) at 91 to 98 K/ps, with its pressure corrected to DFT's, to 45% of their starting temperature, and then to 300 K in a few ps. VASP, in r²SCAN+rVV10 without spin, then relaxed each glass's atoms and volume at 0 K. Springs kept the hot anions from pairing. So fast a quench leaves more disorder than a real glass has, and the composition may really crystallise or unmix.", "cell": "Number 1 of 6. One cell's values scatter about the glass's.", "atoms_in_the_cell": {"Al": 16, "Hf": 10, "O": 62, "Y": 12}, "structure": {"method": "A learned potential's quench, last relaxed in r²SCAN+rVV10 by our DFT code.", "cubic_cell_side_angstrom": 10.651, "positions_angstrom": {"Al": [[3.09, 4.28, 3.46], [8.2, 10.55, 3.65], [10.21, 2.08, 10.62], [3.49, 6.96, 4.81], [2.45, 9.28, 6.11], [0.56, 8.04, 3.85], [9.37, 6.07, 3.47], [0.25, 0.3, 2.27], [9.54, 10.39, 6.09], [4.72, 9.56, 0.06], [10.43, 7.58, 6.46], [2.49, 2.62, 1.05], [4.93, 8.21, 7.72], [1.51, 1.39, 6.78], [6.33, 5.02, 7.73], [2.9, 10.24, 8.79]], "Hf": [[8.74, 7.88, 1.11], [1.37, 7.17, 8.98], [3.11, 1.02, 3.67], [5.77, 2.52, 2.51], [5.5, 8.95, 2.74], [7.9, 8.18, 8.46], [6.24, 5.75, 2.68], [9.48, 5.57, 8.31], [1.87, 8.29, 1.25], [8.99, 2.89, 3.34]], "O": [[8.08, 0.5, 5.42], [9.13, 1.55, 9.33], [0.53, 6.05, 7.18], [6.45, 2.38, 0.43], [4.9, 7.07, 3.65], [7.35, 1.32, 2.91], [8.56, 6.88, 6.82], [8.25, 9.27, 10.14], [2.22, 8.16, 4.79], [10.24, 9.01, 5.27], [2.81, 5.35, 4.83], [1.08, 9.5, 2.77], [7.8, 4.25, 8.41], [3.34, 3.15, 10.19], [10.03, 7.76, 8.47], [5.67, 1.85, 7.16], [0.95, 3.06, 0.05], [5.98, 10.15, 1.13], [9.7, 7.7, 2.89], [6.15, 6.75, 8.09], [1.5, 6.92, 2.62], [4.85, 4.28, 3.31], [2.29, 2.98, 6.9], [10.46, 1.16, 6.5], [4.32, 10.03, 4.02], [1.3, 8.57, 7.26], [1.66, 1.37, 2.18], [10.34, 4.48, 3.28], [3.82, 8.87, 1.42], [0.27, 5.48, 9.72], [8.24, 6.52, 9.79], [7.7, 6.12, 4.02], [0.03, 8.06, 0.32], [6.44, 9.04, 7.17], [9.16, 2.78, 1.17], [8.95, 9.82, 7.62], [9.81, 0.99, 3.47], [10.43, 0.42, 0.56], [4.16, 0.26, 9.78], [4.44, 7.46, 6.19], [6.9, 9.29, 4.18], [2.39, 4.19, 1.92], [2.27, 0.34, 5.55], [5.03, 1.82, 4.39], [2.4, 6.61, 0.17], [7.31, 3.91, 2.64], [9.13, 3.38, 5.25], [10.34, 3.76, 7.69], [6.05, 4.92, 6.02], [6.73, 7.56, 1.79], [8.95, 5.79, 1.56], [2.0, 9.08, 9.78], [3.76, 9.64, 7.33], [3.98, 1.87, 1.91], [8.63, 9.78, 2.09], [2.82, 5.93, 8.41], [4.76, 8.26, 9.51], [10.54, 6.53, 4.88], [5.83, 5.19, 0.77], [2.62, 2.85, 4.37], [1.63, 0.7, 8.4], [4.99, 4.28, 8.51]], "Y": [[5.09, 2.26, 9.36], [7.77, 4.37, 0.26], [0.65, 5.31, 1.27], [10.45, 9.96, 9.25], [6.66, 7.13, 5.61], [8.7, 2.38, 7.2], [4.46, 3.39, 5.95], [4.4, 5.99, 9.95], [7.87, 0.57, 0.63], [1.8, 3.95, 8.79], [0.59, 4.47, 5.54], [5.85, 0.1, 5.76]]}}, "density": {"method": "The volume that VASP's r²SCAN+rVV10 gave after the learned potential's quench.", "known_error": "It was 4% from the measured density (root mean square) in 45 oxide glasses and dense films.", "g_per_cm3": 5.88}, "thermal_conductivity": {"method": "Calculated by the harmonic theory of Allen and Feldman, in r²SCAN+rVV10 without spin, by our plane-wave PAW DFT code. That relaxed the cell's atoms again at its volume, to 0.003 eV/Å, and found its force constants by perturbation theory, at 500 eV and Γ. They were interpolated to 4×4×4 wavevectors, with the long-ranged forces of the Born charges. A mode's diffusivity sums its couplings to the others by the heat flux, and we gave that sum's delta function a Gaussian's standard deviation of 1.2 meV, which is four spacings of the lower half of the modes. The modes have Bose–Einstein statistics, and the structure is frozen at every temperature. Anharmonicity, the long free paths of sound waves, any electrons' heat and a film's interfaces are left out.", "known_error": "It usually reads low, and it failed its check on films. For about 55 bulk oxide glasses at room temperature, it gave a median 0.8 of the measured value, and 0.65 to 1.1 for eight in ten. About a quarter of those were measured as diffusivities, which we multiplied by our own heat capacities. For 19 oxide and nitride films the median was 0.8 too, but that range was 0.5 to 1.6, and it predicted the changes between one laboratory's films no better than assuming none. In–Zn and In–Ga–Zn oxides read 0.45 to 0.75, and no oxide of Hf or Zr could be checked. Other temperatures are nearly unchecked, and the cold values can be much lower still, as Si₃N₄'s was at 100 K.", "at_300_k_w_per_m_k": 0.925, "along_x_y_and_z_at_300_k_w_per_m_k": [0.931, 0.915, 0.929], "by_temperature_w_per_m_k": {"100 K": 0.415, "150 K": 0.605, "200 K": 0.748, "250 K": 0.851, "300 K": 0.925, "400 K": 1.02, "500 K": 1.07, "600 K": 1.1}}, "dielectric_response": {"method": "Perturbation theory in r²SCAN+rVV10 by our DFT code, on a shifted 2×2×2 mesh, with the ions' part from the harmonic modes at Γ. One soft mode can dominate that part in a cell.", "known_error": "These weren't themselves checked against measurements. In 356 oxide cells both constants were a median 2% above those of a method in VASP, whose static constant erred by about 25% against measured oxides. That one was 1.6 to 1.8 times too high for five of nine films with much La or Zr, and only 0.4 to 0.6 of the four highest measured constants, those of Nb₂O₅, SrTa₂O₆, LaLuO₃ and a bismuth borate.", "electronic_dielectric_constant": 3.68, "static_dielectric_constant": 15.2, "mean_born_charges_e": {"Al": 2.84, "Hf": 4.62, "O": -2.2, "Y": 3.74}}, "run_times": ["r²SCAN+rVV10 relaxation, perturbation theory with a field and Allen–Feldman sums in our DFT code (100 atoms): 572 s on 16 vCPUs (AMD EPYC)."]}